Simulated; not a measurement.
{"formula": "Y3SbTe2", "space_group": "Immm", "property": "surface energy and work function", "of": {"face": "(0 1 1)", "terminations": ["Y, with Sb at 0.89 Å beneath it as cut", "Te, with Y at 0.94 Å and Te at 1.88 Å beneath it as cut"]}, "method": {"name": "r²SCAN+rVV10 on a slab", "program": "dft", "known_error": "In our r²SCAN tests, work functions were 0.2 eV too low on average and up to 0.7 (37 faces of 16 crystals), and five elements' mean surface energies within 21% of measurement; compounds' are untested."}, "notes": ["The surface stress is rough: in our test on one face of a metal, it went from 0.8 to 1.9 N/m with the mesh and the thickness.", "The cut breaks 12.7 Y–Te (3.08 to 3.13 Å) and 3.2 Y–Sb (3.07 Å) bonds per nm², for the two new faces together.", "The slab's two sides differ, so its energy and stress are their means, and any pair of numbers is in the order of the terminations.", "The slab is bare and stoichiometric. A learned potential (PET-OMat) chose its cut and starting positions, from which r²SCAN+rVV10 relaxed it, with its middle held. A reconstruction may have been missed, and no other thickness was tried.", "The values leave out spin–orbit coupling."], "values": {"mean_surface_energy_J_per_m2": 0.95, "work_function_eV": [2.97, 4.09], "mean_tensile_surface_stress_averaged_over_directions_N_per_m": 1.0, "outer_atoms_move_out_from_slab_middle_A": [{"Y": -0.24}, {"Te": 0.02}]}, "structure": {"cell": {"a": 4.353, "b": 6.149, "c": 13.082}, "sites": [["Y", "2a", 0, 0, 0], ["Y", "4i", 0, 0, 0.3407], ["Sb", "2d", 0.5, 0, 0.5], ["Te", "4j", 0.5, 0, 0.1691]], "relaxed_in": "r²SCAN+rVV10", "starting_structure": "a calculated one from the Alexandria database", "slab": {"atoms": 18, "thickness_A": 16.7, "surface_cell": {"a": 4.35, "b": 7.55, "gamma": 73.2}}}, "ground_state": {"method": "r²SCAN+rVV10", "program": "dft", "energy_above_hull_meV_per_atom": 5, "magnetic_order": "none"}, "notes_on_the_results": {"notes": ["Another cut of this face gives 1.01 J/m².", "Another cut of this face gives 0.93 J/m², as the mean of its two sides."]}, "run_times": {"this_property": ["The learned potential PET-OMat, first guess at the structure, which DFT may not use (6 atoms): 9 s on 4 vCPUs (AMD EPYC).", "The learned potential PET-OMat, screening and relaxations of candidate slabs, 3 runs (at most 112 atoms): from 34 s (1 face) to 2.0 min (14 faces) on 16 vCPUs (AMD EPYC), summing to 3.2 min.", "r²SCAN+rVV10 relaxation in a fixed cell, 2 runs (cell with vacuum): 44 s (12 atoms, 54 k-points, 4 steps) and 86 s (30 atoms, 27 k-points, 6 steps) on 4 vCPUs (Intel Xeon).", "r²SCAN+rVV10 relaxation in a fixed cell, 3 runs (cell with vacuum): from 50 s (18 atoms, 45 k-points, 6 steps) to 3.4 min (36 atoms, 25 k-points, 6 steps) on 16 vCPUs, summing to 6.8 min.", "r²SCAN+rVV10 single point, 4 runs: from 52 s (12 atoms, 117 k-points, cell with vacuum) to 2.1 min (30 atoms, 65 k-points, cell with vacuum) on 4 vCPUs, summing to 6.3 min.", "r²SCAN+rVV10 single point, 5 runs: from 30 s (6 atoms, 1,248 k-points) to 4.0 min (36 atoms, 56 k-points, cell with vacuum) on 16 vCPUs, summing to 8.2 min.", "Together these used 5.4 vCPU-hours.", "These runs were for 5 cuts of its faces together."]}}